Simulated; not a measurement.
{"formula": "Ba5La3Se8", "space_group": "R-3m", "property": "Bader charges", "method": {"name": "r²SCAN+rVV10, with Bader's analysis of the density", "program": "our DFT code", "known_error": "In our tests on over 100 crystals, our DFT code's and VASP's mean charges of an element differed by 0.01 e in the median, and by about 0.3 e at most, in perchlorates, where our DFT code's match a calculation with all the electrons."}, "notes": ["A Bader charge is not an oxidation state: in a salt it's usually smaller, and in an alloy it also counts how the atoms share the space.", "Our own script averages the atoms' charges, and gives any maximum of the density on a bond between two like atoms of a non-metal or metalloid to those atoms.", "Electrons between the atoms, as in an electride, count as an atom's unless the density has a maximum there."], "structure": {"cell": {"a": 8.978, "c": 22.293}, "sites": [["Ba", "3a", 0, 0, 0], ["Ba", "3b", 0, 0, 0.5], ["Ba", "9d", 0.5, 0, 0.5], ["La", "9e", 0.5, 0, 0], ["Se", "6c", 0, 0, 0.2574], ["Se", "18h", 0.1609, 0.8391, 0.589]], "relaxed_in": "r²SCAN+rVV10", "starting_structure": "a calculated one from the Alexandria database"}, "values": {"mean_charges_e": {"Ba": 1.32, "La": 1.7, "Se": -1.46}, "mean_basin_volumes_Å3": {"Ba": 28.1, "La": 24.1, "Se": 38.3}}, "ground_state": {"method": "r²SCAN+rVV10", "program": "our DFT code", "energy_above_hull_meV_per_atom": 33, "magnetic_order": "none"}, "run_times": {"this_property": ["Our DFT code, r²SCAN+rVV10 single point with Bader charges (16 atoms, 6×6×6 k-mesh): 33 s on 16 vCPUs (Intel Xeon)."]}}